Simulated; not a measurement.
{"formula": "SrC2", "space_group": "I4/mmm", "property": "an error bar on a formation energy", "method": {"name": "BEEF-vdW's ensemble, starting from the crystal as relaxed in r²SCAN", "program": "VASP 6.6.1", "settings": {"compare": "elements"}, "run_in": "BEEF-vdW", "as_run": ["Energies in BEEF-vdW, by VASP. Each spread is one standard deviation over its ensemble of functionals, with the structures and densities held.", "The crystal was relaxed again in BEEF-vdW, and its volume grew by 2.9%."], "by_quantity": ["formation energy: BEEF-vdW, with its ensemble's spread"], "in_general": "The crystal, its elements and competing phases are relaxed in BEEF-vdW, a trained functional with an ensemble of variants (Wellendorff et al., 2012). Of our 124 nonmagnetic compounds, 65% had a measured enthalpy within one spread. BEEF-vdW's formation enthalpies were 0.18 eV per atom too shallow for insulators, 0.12 for carbides, nitrides and borides, and about right for intermetallics. The spread misses errors that all variants share, as in NiO. VASP gives the energies, their parts, forces and stresses, and ASE makes the ensemble's members from the parts. Our own scripts step the structures to their minima, take differences between phases, and work out the members' spread and shares."}, "notes": ["Energies in BEEF-vdW, by VASP. Each spread is one standard deviation over its ensemble of functionals, with the structures and densities held.", "It wasn't set against any competing phase."], "structure": {"cell": {"a": 4.101, "c": 6.805}, "sites": [["Sr", "2a", 0, 0, 0], ["C", "4e", 0, 0, 0.408]], "relaxed_in": "r²SCAN", "starting_structure": "a calculated one from the Materials Project"}, "values": {"formation_energy_in_BEEF-vdW_in_eV_per_atom": -0.135, "spread_of_the_formation_energy_over_BEEF-vdW's_ensemble_in_eV_per_atom": 0.196}, "notes_on_the_results": {"notes": ["The crystal was relaxed again in BEEF-vdW, and its volume grew by 2.9%.", "Formation energy: −0.135 eV per atom, with a spread of 0.196, from fcc Sr (space group Fm-3m) and graphite (space group P6_3/mmc)."], "on_the_method": {"uncertainty_of_the_calculation": {"formation energy": "0.2 eV per atom"}}}, "run_times": {"this_calculation": ["VASP, BEEF-vdW single point, 2 runs (3 atoms): 10 s (75 k-points, light settings) and 19 s (7×7×7 k-mesh) on 16 vCPUs.", "The learned potential PET-OMat, finite-difference Hessian to precondition DFT's relaxation (3 atoms): 10 s on 4 vCPUs (AMD EPYC).", "VASP, BEEF-vdW relaxation (3 atoms, 75 k-points, 3 steps): 28 s on 16 vCPUs (Intel Xeon).", "VASP, BEEF-vdW single point with its error ensemble, 3 runs: from 15 s (3 atoms, 7×7×7 k-mesh) to 32 s (4 atoms, 3,872 k-points) on 16 vCPUs, summing to 63 s.", "Together these used 33 vCPU-minutes."]}}